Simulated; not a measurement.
{"formula": "ZnMn2S4", "space_group": "Fd-3m", "property": "phonon-limited electrical resistivity", "method": {"name": "An attempt at harmonic phonons and their coupling to each spin's electrons by linear response in PBEsol, without spin–orbit coupling, and then at the Boltzmann equation with the spins held as they came out, whose result our own script scales to the converged plasma energies", "program": "dft"}, "notes": ["Magnons and disorder of the spins are left out. They add to the resistivity and mix the two spins' currents, the more so the nearer the ordering temperature is, which isn't calculated here.", "These numbers are for spins that are held in order, which can itself make directions differ. If the real crystal orders only below 300 K, or not at all, then at 300 K its current isn't polarised, and any disordered moments may scatter more than the phonons do.", "It's in PBEsol since we don't run r²SCAN's linear response on magnets.", "The remaining notes are on the crystal's structure and ground state.", "Without a U, r²SCAN can turn an insulating sulfide or selenide with moments into a metal, as r²SCAN did GaV₄S₈ in our tests, though most such metals had no gap in HSE06 either.", "r²SCAN can give a metal moments that are too large, or that the real one lacks, and can choose the wrong order."], "caution": "Some of these results are doubtful; see the notes after them.", "structure": {"origin_choice": 2, "cell": {"a": 10.114}, "sites": [["Zn", "8a", 0.125, 0.125, 0.125], ["Mn", "16d", 0.5, 0.5, 0.5], ["S", "32e", 0.2579, 0.2579, 0.2579]], "relaxed_in": "r²SCAN", "starting_structure": "a calculated one from the Materials Project"}, "values": {"resistivity_300K_microohm_cm": null}, "ground_state": {"method": "r²SCAN", "program": "dft", "energy_above_hull_meV_per_atom": 39, "magnetic_order": "ferromagnetic"}, "notes_on_the_results": {"notes": ["No value is given. PBEsol loses or turns 51% of its moments, so the response would be of another state than the ground state's. Either state may be the real one.", "The run's numbers follow all the same. They may be far off.", "The DFT code relaxed the crystal again in PBEsol, starting from the ground state's magnetic order, where its volume is 13.5% smaller. The moments within its atoms' spheres are 51% below the ground state's, and its net moment is 4.00 μB per formula unit, against the ground state's 8.00. Linear response gave its harmonic phonons and their coupling to each spin's electrons, on a mesh that stands for a supercell 14 Å wide.", "With the spins held as they came out, the Boltzmann equation gives a perfect crystal 352 μΩ cm from phonons at 300 K. The mean free path, weighted by the current, is 1.58 nm. That is so short that a real crystal's resistivity would begin to saturate.", "Carriers, in PBEsol: those of the majority spin have next to no states at the Fermi level. Those of the minority have a plasma energy of 1.69 eV and 0.45 states per eV per atom, with λ = 0.87 and λ_tr = 0.96. λ_tr counts each collision by how much it turns the current.", "By Ziman's formula, each spin's conductivity goes as its plasma energy squared over λ_tr. If only phonons scatter, and no collision flips a spin, the current's spin polarisation is then −100%.", "By Drude's formula, the resistivity is scaled from the plasma energies on the Fermi surface's mesh to the converged ones. On half as many points along each axis of that mesh, it differs by 29%. For any spin that carries much of the current, the full mesh's density of states is within 3% of the converged one. There were 2 runs, in which the phonons' mesh, the k-points and the Fermi surface's mesh stood for supercells of the following widths. At 14, 27 and 82 Å, the Fermi surface wasn't well resolved. The run at 14, 27 and 109 Å gave this result. The phonons' own mesh wasn't refined.", "The remaining notes are on the crystal's structure and ground state.", "The Mn ions lie on a symmetry axis and, by a rough count from the net moment, may have their d level partly filled, and no run started from a Jahn–Teller distortion that alternates from ion to ion. So r²SCAN could have missed a gap that needs such a distortion, or an order of the orbitals or charges."], "on_the_method": {"known_error": "It leaves out magnons and disorder of the spins, and in our tests it gave 0.24 to 0.79 times the measured resistivities of seven magnets that are ordered at 300 K, and Fe's current a polarisation of 21%, against 77% measured in a film (arXiv:2412.20531). Those runs had passed the checks that this one failed."}}, "run_times": {"this_property": ["PBEsol single point, 2 runs (14 atoms, spin-polarised): 9 s (4×4×4 k-mesh) and 13 s (432 k-points) on 4 vCPUs (AMD EPYC).", "PBEsol relaxation (14 atoms, 6×6×6 k-mesh, spin-polarised, 8 steps): 14 s on 16 vCPUs (AMD EPYC).", "PBEsol DFPT electron–phonon coupling with its ground state and Boltzmann resistivity (14 atoms, 4×4×4 k-mesh, 2×2×2 q-mesh, 12×12×12 fine k- and q-mesh, spin-polarised): 18 min on 16 vCPUs (AMD EPYC).", "PBEsol DFPT electron–phonon coupling with its ground state and Boltzmann resistivity (14 atoms, 4×4×4 k-mesh, 2×2×2 q-mesh, 16×16×16 fine k- and q-mesh, spin-polarised): 12 min on 60 vCPUs (Intel Xeon).", "Together these used 17 vCPU-hours."]}}